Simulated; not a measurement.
{"material": "amorphous Nb₀.₇Mg₀.₃O₂.₀₅ on monolayer MoS₂", "family": "amorphous insulators on monolayer channels", "design": {"channel": "MoS2", "host": "Nb", "guest": "Mg", "share": 0.3, "nitrogen": 0}, "what": "one periodic stack of amorphous Nb₀.₇Mg₀.₃O₂.₀₅ and monolayer MoS₂, with two interfaces", "formula": "Mg11Mo12Nb26H8O80S24", "method": "A stack is periodic, with one perfect trigonal prismatic sheet of 12 formula units between the two faces of a film of the insulator. The film was melted and quenched alone by the learned potential PET-MAD, with every mass set to 25 u, and four hydrogens on each face, which extra anions balance (two H₂O in an oxide). Restraints kept it within 21 Å, the anions apart, and each hydrogen on an anion near its face. That potential, with D3's dispersion, laid the sheet on the film and set the stack's height. Then r²SCAN+rVV10 relaxed its atoms for up to about eight steps at Γ, and r²SCAN at one other k-point lined up the sheet and the film's middle by the potentials at their atoms. The insulator's edges are medians over 6 cells of the glass alone, which PET-MAD quenched and r²SCAN relaxed. They are from PBE0 with 1/ε∞ of exact exchange, in one snapshot of PET-MAD's zero-point and 300 K vibrations. The sheet is cut from the 2H crystal, as r²SCAN+rVV10 relaxes that. Its edges are the free sheet's in HSE06, each moved as spin–orbit coupling moves r²SCAN's. The code is our DFT code, but for the crystal, the spin–orbit shifts and the glass's ε∞, which are VASP's.", "check_against_measurements": {"summary": "This method failed its check, against 20 barriers for holes by photoemission on MoS₂ and WS₂ of one or more layers. A change of insulator was 1.31 eV off (root mean square), where 0.5 was allowed and predicting no change gives 1.28. The values were 1.0 eV off, and the worst, one each of TiO₂ and ZnO, 2.5 eV. Three changes of channel on silica were 0.95 eV off, against 0.57. Six conduction edges by internal photoemission were from 0.4 eV too low to 1.4 eV too high. These figures are from before hydrogen was tethered to the anions in the melt. The channel's gap, which the barrier for electrons subtracts, is unchecked, as are the density, the permittivity and the bonds.", "properties": {}}, "caveats": ["The barriers rest on the dipoles of the film's faces, which the potential and the assumed amount of hydrogen set, and the standard errors leave that out. The potential feels no long-range field, and nothing keeps a film unpolarised. So a stack's barriers are for the film's middle, between faces whose own can differ by 2 eV. An insulator that is grown on a sheet may meet it quite differently, and its screening of the sheet's gap isn't included.", "A stack has a gap if r²SCAN gives it over 0.3 eV at its one k-point. The others are averaged in, and the mean is unsound if they are the majority.", "By our own rule, a cell is partly crystallised if its cations' strongest Bragg peak is over half a perfect crystal's. Glassy ones have 0.15 to 0.4 of it, and some lie between.", "The hybrid's gaps of these glasses can miss those of real films by about 2 eV either way. Silica's is 9.9 eV against a measured 8.9 (Afanas'ev and Stesmans, 2000).", "The quick quench leaves defects in some films, such as molecules of water, or silicon with under four anions."], "this_stack": {"electron_barrier_ev": 1.019, "hole_barrier_ev": 2.439, "r2scan_gap_at_one_k_point_ev": 2.066}, "mean_of_all_stacks": {"electron_barrier_ev": 1.201, "hole_barrier_ev": 2.256, "percent_with_a_gap": 100.0}, "partly_crystallised": false, "strongest_bragg_peak_of_the_cations": 0.245, "closest_pair_across_without_hydrogen": {"atoms": "S–O", "angstrom": 2.98}, "hydrogens_on_no_anion": 0, "oxygens_with_two_or_more_hydrogens": 1, "quench_ps": 14.7, "structure_from_learned_potential": {"lattice_angstrom": [[11.0, 0.0, 0.0], [-5.5, 9.526, 0.0], [0.0, 0.0, 24.882]], "sites_fractional": [["Mo", 0.1536, 0.6683, 0.0621], ["S", 0.8199, 0.3348, 0.0002], ["S", 0.8208, 0.3339, 0.1253], ["Mo", 0.3207, 0.0004, 0.0622], ["S", 0.9864, 0.667, 0.0001], ["S", 0.9882, 0.6682, 0.1251], ["Mo", 0.154, 0.167, 0.0619], ["S", 0.8194, 0.8338, 0.0004], ["S", 0.8185, 0.835, 0.1243], ["Mo", 0.32, 0.5013, 0.0624], ["S", 0.987, 0.1677, 0.9997], ["S", 0.9875, 0.1678, 0.1245], ["Mo", 0.4862, 0.8342, 0.0621], ["S", 0.1536, 0.5015, 0.9997], ["S", 0.1531, 0.502, 0.1244], ["Mo", 0.4866, 0.3331, 0.0633], ["S", 0.154, 0.0002, 0.9996], ["S", 0.1552, 0.002, 0.1244], ["Mo", 0.6521, 0.6679, 0.063], ["S", 0.3216, 0.3346, 0.0001], ["S", 0.3187, 0.3336, 0.1249], ["Mo", 0.8196, 0.0013, 0.0621], ["S", 0.4868, 0.6675, 0.9999], ["S", 0.4855, 0.6685, 0.1251], ["Mo", 0.6538, 0.1678, 0.0627], ["S", 0.3202, 0.8342, 0.9996], ["S", 0.3202, 0.8343, 0.1245], ["Mo", 0.8221, 0.501, 0.0633], ["S", 0.4878, 0.1682, 0.0003], ["S", 0.4865, 0.1662, 0.1251], ["Mo", 0.9871, 0.8338, 0.0624], ["S", 0.6551, 0.5015, 0.0024], ["S", 0.6539, 0.5014, 0.1255], ["Mo", 0.9867, 0.3347, 0.0621], ["S", 0.6532, 0.0016, 0.9999], ["S", 0.6531, 0.0006, 0.1247], ["O", 0.4883, 0.326, 0.6469], ["Mg", 0.3426, 0.9785, 0.4907], ["O", 0.8669, 0.8598, 0.5744], ["O", 0.6078, 0.7927, 0.7235], ["O", 0.7789, 0.2784, 0.4878], ["Nb", 0.8245, 0.5155, 0.7447], ["O", 0.156, 0.8657, 0.7746], ["Nb", 0.2392, 0.9877, 0.7166], ["O", 0.0829, 0.85, 0.5798], ["O", 0.3697, 0.1921, 0.3678], ["Nb", 0.7373, 0.7489, 0.4263], ["O", 0.5514, 0.5904, 0.4307], ["O", 0.0265, 0.5957, 0.6987], ["Nb", 0.1196, 0.3514, 0.4189], ["Nb", 0.8984, 0.7959, 0.2958], ["Mg", 0.1711, 0.1349, 0.3403], ["O", 0.456, 0.7903, 0.4158], ["Mg", 0.4697, 0.334, 0.7281], ["O", 0.02, 0.1342, 0.6036], ["Nb", 0.4563, 0.533, 0.5061], ["Nb", 0.6604, 0.1711, 0.546], ["O", 0.3471, 0.1554, 0.4991], ["Nb", 0.1684, 0.6098, 0.5194], ["Nb", 0.4235, 0.6007, 0.662], ["O", 0.4476, 0.0579, 0.5716], ["Mg", 0.4981, 0.1389, 0.324], ["O", 0.6219, 0.383, 0.4252], ["O", 0.7597, 0.7706, 0.3521], ["O", 0.1723, 0.6663, 0.3577], ["O", 0.9819, 0.0132, 0.3073], ["O", 0.791, 0.622, 0.2684], ["Nb", 0.7364, 0.742, 0.6998], ["O", 0.169, 0.5334, 0.4516], ["O", 0.2556, 0.6281, 0.8187], ["O", 0.5079, 0.4646, 0.3305], ["O", 0.6767, 0.2237, 0.3624], ["O", 0.0552, 0.9762, 0.5026], ["O", 0.2967, 0.3076, 0.765], ["O", 0.0816, 0.2674, 0.5008], ["Mg", 0.6051, 0.4592, 0.2625], ["O", 0.6512, 0.0552, 0.6918], ["Nb", 0.4663, 0.3748, 0.3956], ["O", 0.7423, 0.6651, 0.5017], ["O", 0.4657, 0.4941, 0.2276], ["O", 0.4177, 0.6652, 0.3054], ["O", 0.4749, 0.7835, 0.6317], ["Nb", 0.324, 0.5031, 0.7803], ["O", 0.2492, 0.0734, 0.6274], ["O", 0.5805, 0.4191, 0.8833], ["O", 0.2355, 0.4167, 0.3612], ["O", 0.4639, 0.9052, 0.7827], ["O", 0.336, 0.3747, 0.4547], ["O", 0.6168, 0.6537, 0.6322], ["O", 0.5513, 0.2611, 0.2608], ["Mg", 0.6708, 0.8337, 0.5878], ["Nb", 0.8422, 0.22, 0.6807], ["Nb", 0.1203, 0.3345, 0.5832], ["O", 0.8519, 0.9116, 0.6688], ["O", 0.5462, 0.7262, 0.5234], ["O", 0.0184, 0.3387, 0.6471], ["O", 0.3287, 0.6406, 0.7202], ["O", 0.4238, 0.9381, 0.3187], ["O", 0.2522, 0.2567, 0.5607], ["O", 0.2784, 0.4408, 0.6335], ["O", 0.8083, 0.7168, 0.7646], ["Nb", 0.4044, 0.219, 0.5864], ["O", 0.1891, 0.4804, 0.2432], ["Nb", 0.5506, 0.8846, 0.4811], ["Nb", 0.3313, 0.4546, 0.2776], ["O", 0.7732, 0.2062, 0.6059], ["Nb", 0.4952, 0.89, 0.7157], ["O", 0.8068, 0.3402, 0.7204], ["Nb", 0.1781, 0.1587, 0.4876], ["Nb", 0.0306, 0.9751, 0.6236], ["O", 0.3319, 0.8935, 0.6804], ["O", 0.4769, 0.5235, 0.72], ["Nb", 0.0903, 0.1816, 0.7669], ["Nb", 0.7836, 0.3387, 0.4147], ["O", 0.1252, 0.3644, 0.7938], ["Mg", 0.3611, 0.8626, 0.601], ["O", 0.1744, 0.6822, 0.5989], ["Nb", 0.0711, 0.7263, 0.403], ["O", 0.0387, 0.044, 0.8156], ["O", 0.9428, 0.3033, 0.3975], ["O", 0.5075, 0.4478, 0.5542], ["O", 0.9794, 0.8736, 0.2262], ["O", 0.3491, 0.8017, 0.5177], ["O", 0.1179, 0.0763, 0.7065], ["Nb", 0.3694, 0.7679, 0.3476], ["Mg", 0.141, 0.6709, 0.7689], ["O", 0.9038, 0.5307, 0.4008], ["O", 0.0384, 0.4409, 0.5526], ["Mg", 0.6587, 0.585, 0.83], ["O", 0.4629, 0.5579, 0.8281], ["Nb", 0.0171, 0.6758, 0.6333], ["O", 0.7249, 0.9024, 0.448], ["O", 0.0505, 0.6811, 0.4918], ["O", 0.9478, 0.5942, 0.7995], ["O", 0.8737, 0.6036, 0.5786], ["O", 0.3959, 0.1332, 0.7403], ["O", 0.2409, 0.2642, 0.2803], ["O", 0.0404, 0.8053, 0.3385], ["O", 0.1169, 0.1645, 0.4139], ["O", 0.7861, 0.5861, 0.6759], ["Mg", 0.975, 0.8316, 0.8138], ["O", 0.9203, 0.1498, 0.7305], ["Nb", 0.9317, 0.7668, 0.5214], ["O", 0.5437, 0.0489, 0.4729], ["O", 0.616, 0.3087, 0.5654], ["O", 0.2269, 0.8806, 0.4279], ["O", 0.9291, 0.7854, 0.436], ["O", 0.6526, 0.9813, 0.5479], ["O", 0.0383, 0.8326, 0.6747], ["O", 0.826, 0.732, 0.868], ["O", 0.2921, 0.5183, 0.5381], ["Mg", 0.6688, 0.4948, 0.6068], ["O", 0.6463, 0.4383, 0.7734], ["H", 0.5095, 0.2164, 0.2273], ["H", 0.9628, 0.8038, 0.1993], ["H", 0.0917, 0.4095, 0.2441], ["H", 0.9935, 0.0629, 0.274], ["H", 0.3375, 0.7171, 0.8277], ["H", 0.4794, 0.3673, 0.8817], ["H", 0.6046, 0.4364, 0.9212], ["H", 0.8256, 0.764, 0.9037]]}, "structure_after_r2scan": {"lattice_angstrom": [[11.0, 0.0, 0.0], [-5.5, 9.526, 0.0], [0.0, 0.0, 24.882]], "sites_fractional": [["Mo", 0.1306, 0.7247, 0.0614], ["S", 0.7962, 0.3906, 0.9986], ["S", 0.7969, 0.392, 0.1244], ["Mo", 0.2957, 0.0575, 0.0623], ["S", 0.9639, 0.7252, 0.9987], ["S", 0.9636, 0.7239, 0.1235], ["Mo", 0.1298, 0.2248, 0.0618], ["S", 0.7959, 0.8915, 0.9989], ["S", 0.7958, 0.8932, 0.1237], ["Mo", 0.2964, 0.5579, 0.0619], ["S", 0.9638, 0.2253, 0.9987], ["S", 0.9632, 0.2251, 0.1245], ["Mo", 0.463, 0.8914, 0.062], ["S", 0.1304, 0.558, 0.9986], ["S", 0.1298, 0.5584, 0.1243], ["Mo", 0.4628, 0.3917, 0.0625], ["S", 0.13, 0.058, 0.999], ["S", 0.1289, 0.0579, 0.1248], ["Mo", 0.6292, 0.7256, 0.062], ["S", 0.2968, 0.3913, 0.9992], ["S", 0.2959, 0.391, 0.1248], ["Mo", 0.7964, 0.0592, 0.0613], ["S", 0.4626, 0.725, 0.9992], ["S", 0.4624, 0.7243, 0.125], ["Mo", 0.6296, 0.225, 0.062], ["S", 0.297, 0.8921, 0.9991], ["S", 0.2961, 0.8907, 0.1249], ["Mo", 0.7969, 0.558, 0.0611], ["S", 0.462, 0.224, 0.9999], ["S", 0.4626, 0.2248, 0.1252], ["Mo", 0.9631, 0.8917, 0.0617], ["S", 0.6289, 0.5592, 0.9997], ["S", 0.6322, 0.5596, 0.1245], ["Mo", 0.9634, 0.3917, 0.0615], ["S", 0.629, 0.0585, 0.999], ["S", 0.63, 0.0584, 0.1246], ["O", 0.4967, 0.3099, 0.6472], ["Mg", 0.3484, 0.9627, 0.4895], ["O", 0.8774, 0.8454, 0.5752], ["O", 0.6209, 0.773, 0.7218], ["O", 0.7859, 0.2616, 0.4872], ["Nb", 0.834, 0.4985, 0.7455], ["O", 0.1624, 0.8499, 0.775], ["Nb", 0.2492, 0.9721, 0.717], ["O", 0.0942, 0.8351, 0.5798], ["O", 0.3775, 0.1699, 0.3703], ["Nb", 0.7428, 0.7314, 0.4285], ["O", 0.5585, 0.5698, 0.4327], ["O", 0.0367, 0.5835, 0.7], ["Nb", 0.1306, 0.3396, 0.4184], ["Nb", 0.8871, 0.7683, 0.2982], ["Mg", 0.1774, 0.1074, 0.3418], ["O", 0.4603, 0.7667, 0.416], ["Mg", 0.4794, 0.3184, 0.7289], ["O", 0.0319, 0.1212, 0.6024], ["Nb", 0.4605, 0.5159, 0.5069], ["Nb", 0.6676, 0.1537, 0.5455], ["O", 0.3565, 0.1425, 0.4974], ["Nb", 0.1738, 0.5948, 0.5195], ["Nb", 0.4368, 0.5856, 0.661], ["O", 0.4545, 0.0422, 0.5708], ["Mg", 0.5045, 0.1162, 0.3255], ["O", 0.6317, 0.3666, 0.4262], ["O", 0.7533, 0.7424, 0.3534], ["O", 0.1766, 0.6474, 0.3551], ["O", 0.987, 0.9886, 0.3128], ["O", 0.7991, 0.5897, 0.2743], ["Nb", 0.7563, 0.7308, 0.6989], ["O", 0.1787, 0.5208, 0.4518], ["O", 0.2711, 0.6173, 0.8181], ["O", 0.5127, 0.4425, 0.333], ["O", 0.6843, 0.2056, 0.3632], ["O", 0.0644, 0.9604, 0.5026], ["O", 0.3122, 0.2943, 0.7704], ["O", 0.0902, 0.2528, 0.5014], ["Mg", 0.6089, 0.4327, 0.2656], ["O", 0.6635, 0.0338, 0.6908], ["Nb", 0.4734, 0.3541, 0.3975], ["O", 0.7539, 0.6533, 0.5027], ["O", 0.4725, 0.4686, 0.2297], ["O", 0.4201, 0.6434, 0.3028], ["O", 0.485, 0.767, 0.6306], ["Nb", 0.341, 0.4934, 0.7801], ["O", 0.2575, 0.0581, 0.6276], ["O", 0.6074, 0.4172, 0.8865], ["O", 0.2403, 0.406, 0.3596], ["O", 0.4741, 0.8877, 0.7818], ["O", 0.3409, 0.3604, 0.4546], ["O", 0.6308, 0.6397, 0.6325], ["O", 0.5536, 0.2353, 0.2619], ["Mg", 0.6792, 0.8178, 0.5869], ["Nb", 0.8502, 0.2029, 0.6804], ["Nb", 0.1291, 0.3218, 0.5834], ["O", 0.8675, 0.9048, 0.6697], ["O", 0.5537, 0.7092, 0.5231], ["O", 0.0263, 0.3252, 0.6468], ["O", 0.346, 0.6307, 0.7195], ["O", 0.4301, 0.9152, 0.3193], ["O", 0.2643, 0.2441, 0.5601], ["O", 0.2872, 0.4251, 0.6338], ["O", 0.8252, 0.703, 0.7641], ["Nb", 0.4145, 0.205, 0.5862], ["O", 0.1882, 0.4486, 0.2387], ["Nb", 0.5544, 0.8667, 0.4803], ["Nb", 0.3317, 0.4314, 0.2765], ["O", 0.7826, 0.1899, 0.6047], ["Nb", 0.5045, 0.8701, 0.7151], ["O", 0.8096, 0.3228, 0.7179], ["Nb", 0.1866, 0.145, 0.4875], ["Nb", 0.0409, 0.962, 0.6232], ["O", 0.342, 0.8783, 0.6802], ["O", 0.4815, 0.5029, 0.7194], ["Nb", 0.1052, 0.1735, 0.7674], ["Nb", 0.793, 0.3232, 0.4144], ["O", 0.1386, 0.3605, 0.7886], ["Mg", 0.3707, 0.847, 0.6007], ["O", 0.1832, 0.6663, 0.5992], ["Nb", 0.0763, 0.7107, 0.3994], ["O", 0.0517, 0.0395, 0.8178], ["O", 0.9531, 0.2909, 0.3976], ["O", 0.5187, 0.4362, 0.5547], ["O", 0.8998, 0.8437, 0.2273], ["O", 0.3557, 0.7854, 0.5175], ["O", 0.1332, 0.0661, 0.7085], ["Nb", 0.374, 0.7444, 0.347], ["Mg", 0.1482, 0.654, 0.7707], ["O", 0.9112, 0.5166, 0.4], ["O", 0.044, 0.4252, 0.5527], ["Mg", 0.6728, 0.5757, 0.8306], ["O", 0.4795, 0.5522, 0.8285], ["Nb", 0.0269, 0.6614, 0.6338], ["O", 0.7313, 0.8868, 0.4484], ["O", 0.0563, 0.6648, 0.4914], ["O", 0.9546, 0.5661, 0.801], ["O", 0.8846, 0.5885, 0.5791], ["O", 0.4056, 0.1172, 0.741], ["O", 0.248, 0.2431, 0.284], ["O", 0.0464, 0.7908, 0.3357], ["O", 0.1277, 0.1518, 0.4141], ["O", 0.7963, 0.57, 0.6758], ["Mg", 0.9865, 0.831, 0.8143], ["O", 0.9349, 0.1408, 0.7307], ["Nb", 0.9447, 0.7533, 0.5206], ["O", 0.5494, 0.0317, 0.4719], ["O", 0.6238, 0.2932, 0.5649], ["O", 0.2327, 0.8608, 0.4268], ["O", 0.9364, 0.7715, 0.4347], ["O", 0.6573, 0.9635, 0.5474], ["O", 0.0454, 0.8184, 0.6751], ["O", 0.8357, 0.7309, 0.867], ["O", 0.2977, 0.5037, 0.5394], ["Mg", 0.6803, 0.4798, 0.6063], ["O", 0.6558, 0.4254, 0.7747], ["H", 0.5102, 0.1928, 0.2283], ["H", 0.8595, 0.7706, 0.2003], ["H", 0.0894, 0.3905, 0.2461], ["H", 0.9708, 0.037, 0.2838], ["H", 0.3529, 0.7058, 0.8278], ["H", 0.5307, 0.3293, 0.8736], ["H", 0.5743, 0.4392, 0.9192], ["H", 0.8456, 0.7382, 0.9055]]}, "definitions": "The barrier for holes is the channel's valence edge less the insulator's, and that for electrons is the insulator's conduction edge less the channel's. By our own rule, the glass's valence edge passes over one filled level for every 20 anions, which in oxides usually puts it 0.2 to 0.7 eV under the highest, and with nitrogen can put it further. Its conduction edge passes over up to as many empty levels that are spread over fewer than ten atoms.", "run_times": ["r²SCAN and HSE06 on the channel in our DFT code, 2 runs (3 to 12 atoms): 8 to 30 s each on 16 vCPUs (AMD EPYC, Intel Xeon).", "melt, quench and vibrations of the glass with PET-MAD, 6 runs (104 atoms): 2,151 to 2,569 s each on 4 vCPUs (AMD EPYC).", "r²SCAN relaxation of the glass in our DFT code, 6 runs (104 atoms): 253 to 961 s each on 16 vCPUs (AMD EPYC, Intel Xeon).", "levels of the glass in our DFT code, once with HSE06 and twice with dielectric-dependent PBE0, 6 runs (104 atoms): 271 to 392 s each on 16 vCPUs (AMD EPYC).", "melt and quench of the film with PET-MAD, 16 runs (125 atoms): 2,096 to 6,480 s each on 4 vCPUs (AMD EPYC).", "relaxation of the sheet on the film with PET-MAD and D3, 16 runs (161 atoms): 483 to 1,402 s each on 4 vCPUs (AMD EPYC).", "r²SCAN+rVV10 relaxation of the stack in our DFT code, 16 runs (161 atoms): 61 to 208 s each on 16 vCPUs (AMD EPYC, Intel Xeon)."]}